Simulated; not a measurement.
{"step": "Al(N(CH3)2)2Cl* → Al(N(CH3)2)Cl* + N(CH3)2*", "face": "Al₃Ta(110)", "about": "Part of a network of reactions for the thermal atomic layer deposition of Al3Ta on itself. The slab was cut from the crystal at rev-vdW-DF2's lattice (a = 3.846, c = 8.550 Å), and is 8.1 Å thick, with its lowest 57% of atoms held and Al outermost. In rev-vdW-DF2 it had the lowest surface energy of 23 endings of 9 low-index faces that aren't polar, each in its smallest cell, at chemical potentials midway between those of the film's equilibria with its two neighbouring solids. In rev-vdW-DF2's tests of this slab with Cl, CO and an adatom, a finer k-mesh than the energies' moved an energy of adsorption by up to 0.01 eV (0.7%), a wider cell (where the site was the same) by 0.01 eV (0.6%), and more held layers by 0.04 eV (2.3%), where the percentages are of those energies' mean size.", "method": "Plane-wave PAW DFT in our DFT code. rev-vdW-DF2 made the structures and vibrations, from starts that learned potentials proposed, and r²SCAN+rVV10, optB88-vdW and RPBE are single points on those structures. optB88-vdW is close kin to rev-vdW-DF2, so their agreement shows little, and RPBE has no dispersion, so it binds large fragments too weakly. A star marks what is adsorbed. Each fragment is alone in its cell on a clean face, where a film that grows is crowded and rough. Energies are electronic, with no zero-point energy unless they say so. The slab is Al66Ta18, with its lowest 48 atoms held, in a cell of 1.40 nm² by 25 Å, with a dipole correction. Its k-mesh is 2×2 shifted for structures and 3×3 for energies, which are extrapolated from a Gaussian smearing of 0.2 eV. Each energy had a search for lower electronic states. rev-vdW-DF2's also tested for a magnet, and the other methods have spin only where it found one. Wavenumbers are with the slab held still, so by the reduced mass the stretch of a bond to one of its atoms is too low, by up to about half where that atom is much the lighter. Reactants and products are each at their lowest found, and apart, from runs that aren't among those timed here. Free molecules and solids were relaxed in rev-vdW-DF2 too, in cells and meshes of their own, and each method has one cutoff for them and the slab. Atoms count as bonded within 1.22 times the sum of their covalent radii plus 0.1 Å, and hollows of different stacking aren't told apart.", "search": "The learned potential PET-MAD began 18 scans and 40 guesses with the bonds half made, and refined the lowest, which it also tried at 24 other places. Another learned potential climbed from 32 copies of the lowest tops. DFT tried 2 of the lowest paths, and a lower one may exist. Moves between sites and conformers are taken to be faster than the step. One calculator jumped between all these structures, which is the likely cause of any warning on its trajectory's energy.", "known_errors": ["Against 15 barriers of small molecules on Ru, Rh, Ir and NiAl, derived from measurements (three are those of functionals that match molecular beams, one of them RPBE), the mean absolute error was 0.41 eV (46% of the mean size) in rev-vdW-DF2, 0.50 (55%) in r²SCAN+rVV10, 0.35 (39%) in optB88-vdW and 0.16 (18%) in RPBE. On average rev-vdW-DF2 put the 7 from the gas 0.56 eV (77%) too low, the 5 splittings on the surface 0.29 eV (31%) too low and the 3 recombinations 0.28 eV (22%) too high. In rev-vdW-DF2, 29 differences between them of over 0.2 eV (0.87 on average) were 58% off, and 86% had the right sign. So rev-vdW-DF2 missed our pass mark (0.2 eV and 25%, with differences under 50% off and 85% right in sign). RPBE met it. Trends between faces are barely tested. No measured case had a halogen, a precursor or a large ligand, or was on Mo or a silicide.", "In all 26 whole reactions that were checked against tabulated enthalpies (of metal halides, carbonyls and RuO₄), all four methods put the way from the gaseous precursor to the film too far uphill, by a mean 1.6 to 1.9 eV a molecule (47% to 57% of the mean size). Their spread doesn't show this error, and how it's shared among the steps is unknown.", "A random 162 steps were searched again on PET-MAD alone, about three times as hard and from another seed. In rev-vdW-DF2 its top was over 0.1 eV lower (about 14% of a typical barrier) in 24, and that much higher in 11. Only 10 of the lower ones were converged saddles that lead to the products, and those were at most 0.5 eV lower.", "As a test of the program alone, VASP made r²SCAN+rVV10 single points on the same structures for 1099 steps of smaller fragments without spin. Its barriers differed from our DFT code's by a mean 0.004 eV (0.6% of their mean size), and by at most 0.03."], "outcome": "The top is a saddle that was converged on DFT's forces, with a negative curvature along its mode. DFT relaxations from its two sides gave the structures before and after it. Those could stop at 0.05 eV/Å, so either may be a shelf and no true minimum.", "top_above_the_reactants_eV": {"rev-vdW-DF2": 0.97, "r²SCAN+rVV10": 1.04, "optB88-vdW": 0.99, "RPBE": 0.96, "range": "0.08 eV, 8% of their mean size (0.07 eV without RPBE)"}, "top_above_the_free_molecule_eV": {"rev-vdW-DF2": -2.14, "r²SCAN+rVV10": -2.28, "optB88-vdW": -2.14, "RPBE": -0.6, "range": "1.68 eV, 94% of their mean size (0.14 eV without RPBE)", "signs": "agree"}, "reaction_energy_eV": {"rev-vdW-DF2": 0.39, "r²SCAN+rVV10": 0.46, "optB88-vdW": 0.43, "RPBE": 0.19, "range": "0.27 eV, 73% of their mean size (0.07 eV without RPBE)", "signs": "agree"}, "rates": {"about": "By transition-state theory, at kT/h over the highest in free energy of the top and the two sides, with no tunnelling, diffusion or count of equivalent paths. Where two fragments meet, a constant is per site, and is to be multiplied by both coverages. The adsorbate's atoms vibrate harmonically on a rigid slab, with imaginary modes and those under 50 cm⁻¹ raised to that, which understates the entropy of what is loosely bound.", "°C": [200, 300, 400], "forward": {"rev-vdW-DF2_zero_point_change_to_the_top_eV": -0.04, "rev-vdW-DF2_prefactor_over_the_top_at_300_°C_per_s": "1.3e+13", "log10_rate_constant_per_s": {"rev-vdW-DF2": [3.1, 4.9, 6.2], "r²SCAN+rVV10": [2.4, 4.3, 5.6], "optB88-vdW": [3.0, 4.8, 6.0], "RPBE": [3.3, 5.0, 6.3], "range": [0.9, 0.7, 0.7], "range_without_RPBE": [0.7, 0.6, 0.6]}}, "backward": {"rev-vdW-DF2_zero_point_change_to_the_top_eV": -0.01, "rev-vdW-DF2_prefactor_over_the_top_at_300_°C_per_s": "1.6e+12", "log10_rate_constant_per_s": {"rev-vdW-DF2": [6.1, 7.2, 7.9], "r²SCAN+rVV10": [6.1, 7.1, 7.9], "optB88-vdW": [6.3, 7.4, 8.1], "RPBE": [4.1, 5.5, 6.5], "range": [2.2, 1.9, 1.6], "range_without_RPBE": [0.2, 0.3, 0.2]}}, "from_the_gas": {"about": "Of an ideal gas that is trapped at every collision, and then either leaves or takes this step, on 15 sites a nm².", "collisions_per_site_and_s_at_10_Pa": [6600.0, 6000.0, 5500.0], "log10_chance_per_collision": {"rev-vdW-DF2": [0.0, 0.0, 0.0], "r²SCAN+rVV10": [0.0, 0.0, 0.0], "optB88-vdW": [0.0, 0.0, 0.0], "RPBE": [-1.0, -1.9, -2.5], "range": [1.0, 1.9, 2.5], "range_without_RPBE": [0.0, 0.0, 0.0]}}}, "in_rev-vdW-DF2": {"apart": {"Al(N(CH3)2)2Cl*": "Al to 4 Al and 1 Ta; N to 1 Al (×2)", "Al(N(CH3)2)Cl*": "Al to 4 Al and 1 Ta; N to 1 Al", "N(CH3)2*": "N to 2 Al"}, "along_the_path": {"before": {"eV_against_the_top_on_the_structures_mesh": -0.65, "parting_Al1–N15_Å": 1.98, "bonded": "Al to 2 Al and 1 Ta; N to 1 Al (×2)"}, "top": {"eV_against_the_top_on_the_structures_mesh": 0.0, "parting_Al1–N15_Å": 2.85, "bonded": "Al to 3 Al and 1 Ta; N to 1 Al (×2)"}, "after": {"eV_against_the_top_on_the_structures_mesh": -0.48, "parting_Al1–N15_Å": 3.76, "bonded": "Al to 4 Al and 1 Ta; N to 1 Al; N to 2 Al"}}, "at_the_top": {"bonds_to_the_slab_Å": {"Al1–Ta(s)": [2.69], "Al1–Al(s)": [2.73, 2.81, 3.11], "N6–Al(s)": [2.02], "N15–Al(s)": [1.94]}, "own_bonds_Å": {"Al1–N6": 1.96, "C2–N6": 1.48, "N6–C7": 1.48, "C11–N15": 1.47, "N15–C16": 1.47, "Al1–Cl20": 2.17}, "bader_charge_e": -1.2, "bader_charges_e": {"Al1": 1.34, "C2": 0.28, "N6": -1.51, "C7": 0.3, "C11": 0.31, "N15": -1.4, "C16": 0.31, "Cl20": -0.82}, "work_function_eV": {"clean": 4.01, "with_it": 3.8}, "d_band_centre_of_the_bonded_atoms_when_clean_eV": 0.47, "largest_move_of_a_slab_atom_Å": 0.18, "wavenumbers_cm-1": "179i 55 64 77 94 133 146 168 180 188 203 207 229 246 266 267 289 291 323 349 443 472 481 512 892 903 1022 1028 1071 1072 1095 1108 1117 1136 1207 1209 1383 1386 1406 1408 1411 1413 1424 1434 1436 1442 1450 1459 2855 2862 2875 2902 2913 2923 2945 2955 2975 2976 2983 3033", "structure_Å": "Al1 0.00 0.00 1.48; C2 2.46 -0.78 2.65; H3 2.25 -0.42 3.67; H4 3.28 -1.52 2.70; H5 2.79 0.08 2.04; N6 1.25 -1.40 2.07; C7 0.82 -2.51 2.94; H8 0.00 -3.06 2.48; H9 1.66 -3.21 3.09; H10 0.50 -2.13 3.93; C11 -2.97 -0.44 2.52; H12 -4.07 -0.60 2.63; H13 -2.57 -0.24 3.53; H14 -2.84 0.46 1.91; N15 -2.32 -1.60 1.90; C16 -2.53 -2.78 2.76; H17 -2.15 -3.69 2.27; H18 -2.04 -2.65 3.74; H19 -3.61 -2.94 2.95; Cl20 -0.20 1.32 3.20; Ta(s) -0.12 0.23 -1.19; Al(s) 1.36 -1.95 0.13; Al(s) -1.59 -1.88 0.13; Al(s) 1.27 2.40 -0.02"}}, "notes": ["No barrier was sought between the gas and its adsorbed state."], "run_times": ["a search for a fragment's poses with the learned potential PET-MAD (104 atoms): 799 s on 16 vCPUs (AMD EPYC).", "a search for a step's saddles with the learned potential PET-MAD (104 atoms): 1,040 s on 16 vCPUs (AMD EPYC).", "rev-vdW-DF2 search for a saddle and its ends in our DFT code, with the learned potential PET-MAD choosing the steps (104 atoms): 2,398 s on 16 vCPUs (Intel Xeon).", "rev-vdW-DF2 relaxation of a slab in our DFT code (84 atoms): 35 s on 16 vCPUs (AMD EPYC).", "rev-vdW-DF2 single point on a slab in our DFT code, with a search for lower electronic states, 3 runs (84 to 104 atoms): 18 to 240 s each on 16 vCPUs (AMD EPYC).", "r²SCAN+rVV10 single point on a slab in our DFT code, with a search for lower electronic states, 2 runs (84 to 104 atoms): 126 to 158 s each on 16 vCPUs (AMD EPYC).", "optB88-vdW single point on a slab in our DFT code, with a search for lower electronic states, 2 runs (84 to 104 atoms): 29 to 109 s each on 16 vCPUs (AMD EPYC).", "RPBE single point on a slab in our DFT code, with a search for lower electronic states, 2 runs (84 to 104 atoms): 28 to 46 s each on 16 vCPUs (AMD EPYC).", "searches for saddles and their ends with a learned potential, and not DFT (104 atoms): 52 s on one shared H100.", "rev-vdW-DF2 force constants of an adsorbate by finite differences in our DFT code, 4 runs (104 atoms): 524 to 601 s each on 16 vCPUs (AMD EPYC)."]}